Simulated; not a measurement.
{"formula": "Ag6ZnIn3", "space_group": "P2_1/m", "property": "Bader charges", "method": {"name": "r²SCAN, with Bader's analysis of the density", "program": "our DFT code", "known_error": "In our tests on over 100 crystals, our DFT code's and VASP's mean charges of an element differed by 0.01 e in the median, and by about 0.3 e at most, in perchlorates, where our DFT code's match a calculation with all the electrons."}, "notes": ["Sites are numbered by element in the order of the structure's list, and are given only where an element's atoms differ by 0.05 e or more.", "A Bader charge is not an oxidation state: in a salt it's usually smaller, and in an alloy it also counts how the atoms share the space.", "Our own script averages the atoms' charges, and gives any maximum of the density on a bond between two like atoms of a non-metal or metalloid to those atoms.", "Electrons between the atoms, as in an electride, count as an atom's unless the density has a maximum there."], "structure": {"cell": {"a": 8.049, "b": 4.702, "c": 10.485, "beta": 110.57}, "sites": [["Ag", "2e", 0.0024, 0.25, 0.1696], ["Ag", "2e", 0.2257, 0.25, 0.4706], ["Ag", "2e", 0.3997, 0.25, 0.2805], ["Ag", "2e", 0.6045, 0.25, 0.0692], ["Ag", "2e", 0.7979, 0.25, 0.8602], ["Ag", "2e", 0.9753, 0.25, 0.6655], ["Zn", "2e", 0.5992, 0.25, 0.5638], ["In", "2e", 0.1947, 0.25, 0.9728], ["In", "2e", 0.4155, 0.25, 0.7703], ["In", "2e", 0.8254, 0.25, 0.3733]], "relaxed_in": "r²SCAN", "starting_structure": "a calculated one from the Alexandria database"}, "values": {"mean_charges_e": {"Ag": -0.2, "Zn": 0.24, "In": 0.31}, "charges_of_unlike_sites_e": {"Ag1": -0.14, "Ag2": -0.22, "Ag3": -0.2, "Ag4": -0.24, "Ag5": -0.18, "Ag6": -0.19, "In1": 0.38, "In2": 0.26, "In3": 0.3}, "mean_basin_volumes_Å3": {"Ag": 18.7, "Zn": 14.7, "In": 19.6}}, "ground_state": {"method": "r²SCAN", "program": "our DFT code", "energy_above_hull_meV_per_atom": 27, "magnetic_order": "none"}, "run_times": {"this_property": ["Our DFT code, r²SCAN single point with Bader charges (20 atoms, 240 k-points): 40 s on 16 vCPUs (Intel Xeon)."]}}